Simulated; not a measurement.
{"formula": "Na3Mg2UTe6", "space_group": "C2/m", "property": "phonon spectrum", "method": {"name": "harmonic phonons by finite displacements in r²SCAN+rVV10", "program": "The DFT code for the forces and phonopy 4.13 for the interpolation, with our own scripts for the force constants and sums", "known_error": "In our tests of r²SCAN on magnetic insulators, mostly with a U, the highest optical frequency at Γ, without any longitudinal shift, was typically 1% from the measured one and at worst 35% (17 crystals), and the entropy, which lacks the spins' part, up to 22% too low (4)."}, "notes": ["The force constants are from frozen waves at 8 distinct wavevectors, on a superlattice that is at least 14 Å across.", "Its magnetic state has less symmetry than its space group, as has any distortion that comes with it, which can split modes, and where it makes two kinds of one named point, the softer is listed.", "The sums over the modes are given whether or not the crystal survives to each temperature, and leave out anharmonicity, thermal expansion and the spins' part.", "An instability between the calculated wavevectors could be missed, as could a weak one to a uniform strain.", "The Debye temperature is that of a Debye spectrum with the same mean frequency, and can lie far from the usual one, which rests on the sound waves.", "The dispersion's lines are in the reciprocal axes of the conventional cell, and run from Γ up to the wave that doubles the primitive cell. A point with * is interpolated, which is least sure for the lowest branches, and can make a real mode imaginary. The moments make some equivalent directions unlike. Each line is only one of those, and its indices don't say which. Without the LO–TO splitting, its longitudinal modes may be too low at ζ = 0, and any interpolated point is less sure.", "Wavevectors q are in the reciprocal axes of the conventional cell. After ≡ comes the shortest equivalent one.", "The vibrations are calculated without spin–orbit coupling, which can shift them with such heavy atoms.", "The remaining notes are on the crystal's structure and ground state.", "A partly filled 5f shell has several states in r²SCAN, and a calculation can end in one that is up to 0.1 eV per atom above the lowest, with another gap and another ranking of the magnetic orders.", "The ground state's moments on uranium are the spins alone, without the orbital moments that spin–orbit coupling brings. The real moments on uranium, and their order, may be quite different, or they may vanish.", "With moments on an open 5f shell, the gap in r²SCAN+rVV10 was typically one to two thirds of HSE06's in our tests, both without spin–orbit coupling, which may narrow them.", "r²SCAN+rVV10 can choose the wrong magnetic order, or give one to a crystal that really has none."], "caution": "Some of these results are doubtful; see the notes after them.", "values": {"has_imaginary_modes": false, "highest_frequency_cm-1": 215, "optical_frequencies_at_gamma_cm-1": [62, 63, 66, 66, 66, 68, 71, 75, 80, 81, 93, 101, 109, 117, 122, 123, 126, 130, 138, 141, 143, 145, 146, 148, 153, 154, 154, 158, 172, 174, 183, 186, 206], "frequencies_at_zone_boundary_cm-1": {"q = (0, 0, 1/2)": [32, 32, 49, 56, 56, 64, 65, 67, 70, 70, 74, 79, 82, 91, 93, 103, 111, 124, 127, 131, 131, 137, 138, 143, 144, 147, 147, 154, 154, 158, 171, 174, 183, 186, 192, 211], "q = (1, 0, 0) ≡ (0, 1, 0)": [38, 42, 42, 52, 55, 57, 63, 67, 70, 70, 72, 75, 77, 90, 98, 104, 113, 125, 126, 130, 130, 135, 136, 141, 150, 151, 152, 152, 156, 158, 163, 172, 176, 185, 206, 214], "q = (1/2, 1/2, 0)": [39, 43, 44, 51, 56, 64, 66, 68, 70, 73, 74, 76, 83, 90, 91, 104, 113, 120, 129, 130, 132, 137, 141, 142, 146, 147, 149, 153, 156, 159, 163, 173, 180, 183, 198, 209], "q = (1/2, 1/2, 1/2)": [39, 45, 46, 51, 54, 55, 57, 65, 70, 70, 72, 75, 82, 90, 99, 111, 115, 124, 125, 130, 131, 134, 138, 143, 144, 150, 150, 154, 155, 158, 162, 175, 180, 182, 202, 206], "q = (1, 0, 1/2) ≡ (0, 1, 1/2)": [40, 45, 49, 50, 54, 63, 63, 68, 68, 69, 70, 81, 86, 91, 92, 108, 115, 122, 129, 129, 133, 136, 140, 142, 146, 146, 146, 154, 155, 159, 163, 174, 179, 180, 198, 201]}, "dispersion_cm-1": {"(ζ, 0, 0)": {"ζ = 0": [0, 0, 0, 62, 63, 66, 66, 66, 68, 71, 75, 80, 81, 93, 101, 109, 117, 122, 123, 126, 130, 138, 141, 143, 145, 146, 148, 153, 154, 154, 158, 172, 174, 183, 186, 206], "ζ = 1/2*": [40, 43, 47, 50, 56, 57, 66, 67, 71, 71, 72, 75, 85, 88, 95, 107, 117, 121, 129, 132, 132, 134, 138, 143, 146, 148, 150, 155, 156, 157, 160, 168, 176, 196, 196, 207], "ζ = 1": [38, 42, 42, 52, 55, 57, 63, 67, 70, 70, 72, 75, 77, 90, 98, 104, 113, 125, 126, 130, 130, 135, 136, 141, 150, 151, 152, 152, 156, 158, 163, 172, 176, 185, 206, 214]}, "(0, ζ, 0)": {"ζ = 0": [0, 0, 0, 62, 63, 66, 66, 66, 68, 71, 75, 80, 81, 93, 101, 109, 117, 122, 123, 126, 130, 138, 141, 143, 145, 146, 148, 153, 154, 154, 158, 172, 174, 183, 186, 206], "ζ = 1/2*": [19, 27, 41, 55, 58, 62, 64, 67, 67, 68, 72, 75, 79, 96, 97, 110, 115, 122, 124, 125, 132, 137, 140, 141, 147, 148, 152, 154, 154, 158, 163, 166, 179, 194, 198, 199], "ζ = 1": [38, 42, 42, 52, 55, 57, 63, 67, 70, 70, 72, 75, 77, 90, 98, 104, 113, 125, 126, 130, 130, 135, 136, 141, 150, 151, 152, 152, 156, 158, 163, 172, 176, 185, 206, 214]}, "(0, 0, ζ)": {"ζ = 0": [0, 0, 0, 62, 63, 66, 66, 66, 68, 71, 75, 80, 81, 93, 101, 109, 117, 122, 123, 126, 130, 138, 141, 143, 145, 146, 148, 153, 154, 154, 158, 172, 174, 183, 186, 206], "ζ = 1/4*": [21, 21, 35, 60, 61, 62, 65, 68, 70, 72, 73, 79, 81, 93, 96, 109, 110, 125, 126, 127, 128, 139, 141, 142, 143, 146, 148, 153, 154, 158, 171, 174, 174, 183, 186, 210], "ζ = 1/2": [32, 32, 49, 56, 56, 64, 65, 67, 70, 70, 74, 79, 82, 91, 93, 103, 111, 124, 127, 131, 131, 137, 138, 143, 144, 147, 147, 154, 154, 158, 171, 174, 183, 186, 192, 211]}}, "density_of_states": {"bin_width_cm-1": 20, "percent_of_modes": [0, 4, 11, 19, 7, 6, 15, 20, 8, 6, 3]}, "mean_frequency_cm-1": 115, "mean_frequency_by_element_cm-1": {"Na": 136, "Mg": 166, "U": 97, "Te": 90}, "debye_temperature_of_the_mean_frequency_K": 220, "widest_gap_cm-1": 0, "zero_point_energy_meV_per_atom": 21.4, "vibrational_free_energy_meV_per_atom": {"50 K": 20, "100 K": 14, "200 K": -14, "298 K": -53, "600 K": -216, "1000 K": -493}, "vibrational_entropy_J_per_K_mol_atoms": {"50 K": 7.1, "100 K": 18.1, "200 K": 33.2, "298 K": 42.7, "600 K": 59.9, "1000 K": 72.6}, "isochoric_heat_capacity_J_per_K_mol_atoms": {"50 K": 11.7, "100 K": 19.6, "200 K": 23.4, "298 K": 24.2, "600 K": 24.8, "1000 K": 24.9}, "isochoric_specific_heat_at_298_K_J_per_g_K": 0.259, "mean_on_site_force_constant_N_per_m": {"Na": 26, "Mg": 42, "U": 170, "Te": 73}, "rms_displacement_along_one_axis_at_298_K_Å": {"Na": 0.158, "Mg": 0.141, "U": 0.102, "Te": 0.118}, "rms_displacement_along_one_axis_at_0_K_Å": {"Na": 0.077, "Mg": 0.069, "U": 0.033, "Te": 0.042}, "rms_displacement_by_axis_at_298_K_Å": {"Na": {"a": 0.162, "b": 0.161, "c": 0.15}, "Mg": {"a": 0.134, "b": 0.132, "c": 0.153}, "U": {"a": 0.097, "b": 0.097, "c": 0.11}, "Te": {"a": 0.115, "b": 0.115, "c": 0.121}}}, "structure": {"cell": {"a": 7.417, "b": 12.836, "c": 7.817, "beta": 108.43}, "sites": [["Na", "2a", 0, 0, 0], ["Na", "4g", 0, 0.3355, 0], ["Mg", "4h", 0, 0.1671, 0.5], ["U", "2d", 0, 0.5, 0.5], ["Te", "4i", 0.2402, 0, 0.7257], ["Te", "8j", 0.243, 0.3326, 0.7277]], "relaxed_in": "r²SCAN+rVV10", "starting_structure": "a calculated one from the Alexandria database"}, "ground_state": {"method": "r²SCAN+rVV10", "program": "dft", "energy_above_hull_meV_per_atom": 11, "magnetic_order": "antiferromagnetic"}, "notes_on_the_results": {"notes": ["No Born charges could be had, so the LO–TO splitting is left out near Γ, and the top of each band of modes may be too low. So may the highest frequency, and any gap between the bands may be too wide or not be real.", "The zone's boundary is listed only where a wave doubles the cell. The softest mode there has 66% of its kinetic energy on Te and 29% on U, and moves the atoms mostly along b. U moves furthest.", "The spectrum has no gap wider than 6 cm⁻¹.", "The forces are those of its calculated antiferromagnetic order at 0 K."]}, "run_times": {"this_property": ["r²SCAN+rVV10 single point, 178 runs (spin-polarised): from 6.6 min (24 atoms, 108 k-points) to 84 min (48 atoms, 54 k-points) on 16 vCPUs, summing to 93 h.", "PBEsol+U single point, 3 runs (24 atoms, spin-polarised): from 35 s (18 k-points) to 12 min (160 k-points) on 16 vCPUs (Intel Xeon), summing to 14 min.", "PBEsol+U single point, 2 runs (24 atoms, 12 k-points, spin-polarised, light settings): 73 s to 6.5 min each on 4 vCPUs (Intel Xeon).", "PBEsol+U search for the lowest filling of the orbitals, 2 runs (24 atoms, 4 k-points, spin-polarised, light settings): 4.3 to 5.6 min each on 4 vCPUs (Intel Xeon).", "PBEsol+U relaxation, with its SCF unconverged (24 atoms, 75 k-points, spin-polarised): 9.0 min on 16 vCPUs (Intel Xeon).", "PBEsol+U relaxation (24 atoms, 75 k-points, spin-polarised, 7 steps): 37 min on 32 vCPUs (Intel Xeon).", "PBEsol+U single point with band energies, 2 runs (24 atoms, 160 k-points, spin-polarised): 3.5 min (bands at 29 k-points) and 3.7 min (bands at 200 k-points) on 16 vCPUs.", "phonopy, phonon spectrum and thermal properties from given force constants (12 atoms): 2 s on 4 vCPUs (AMD EPYC).", "phonopy, phonon density of states from given force constants (12 atoms): 1 s on 4 vCPUs (AMD EPYC).", "phonopy, phonon dispersion from given force constants (12 atoms): 2 s on 4 vCPUs (AMD EPYC).", "Together these used 1516 vCPU-hours."]}}